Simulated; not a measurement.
{"formula": "CsUBr5", "space_group": "C2/c", "property": "electric field gradients and quadrupole couplings", "method": {"name": "r²SCAN+U (U = 1 eV on uranium)", "program": "dft", "known_error": "In our tests on 74 crystals, none a known magnet or with a U, 83 quadrupole couplings lay typically 10% from the measured ones, but small ones can be far off, and in four salts with nearly degenerate d orbitals Fe's Mössbauer splittings were mostly 1.6 to 3 times too large."}, "notes": ["The gradients are for atoms at rest. Vzz is the tensor's principal value of largest size. A coupling is the size of eQVzz/h, for the isotope's tabulated quadrupole moment Q (Stone, IAEA, INDC(NDS)-0833, 2021). A site's number counts its element's sites in the structure's order.", "Spin–orbit coupling is left out, which can move the gradients at and beside U. In our tests it moved some heavy elements' by next to nothing, and Bi's in Bi₂Se₃ by over half.", "The gradients are those of the magnetic state, whose order, uneven filling of the orbitals or slight distortion can give a site a gradient or an asymmetry that the structure's symmetry forbids. Where it makes a site's atoms differ, the largest is given. An NQR line leaves out the hyperfine field of that order, which would split it.", "The remaining notes are on the crystal's structure and ground state.", "The ground state's moments on uranium are the spins alone, without the orbital moments that spin–orbit coupling brings. The real moments on uranium, and their order, may be quite different, or they may vanish.", "In our tests on UO₂, CeO₂ and CeF₃, the gap in r²SCAN+U was about 1 to 3 eV too narrow (against the measured gaps in Chen and Kaltsoyannis, J. Phys. Chem. C 126, 11426, 2022; Lukens et al., Chemical Science, 2023; and Itoh et al., Journal of Luminescence, 2009).", "With spin–orbit coupling a gap in r²SCAN+U is usually too narrow, so it needn't be nearer the real one than the gap without.", "r²SCAN+U can choose the wrong magnetic order, or give one to a crystal that really has none."], "caution": "The crystal's structure or ground state is in some doubt; see the notes after the results.", "values": {"sites": {"Cs": {"Vzz_1e21_V_per_m2": -2.78, "asymmetry": 0.54, "isotope": "133Cs", "quadrupole_coupling_size_MHz": 0.23, "highest_NQR_line_MHz": 0.048}, "U": {"Vzz_1e21_V_per_m2": null}, "Br1": {"Vzz_1e21_V_per_m2": 19.2, "asymmetry": 0.31, "Vzz_axis": "along c (towards a neighbouring U)", "isotope": "79Br", "quadrupole_coupling_size_MHz": 143, "highest_NQR_line_MHz": 72.6}, "Br2": {"Vzz_1e21_V_per_m2": 7.85, "asymmetry": 0.68, "Vzz_axis": "towards a neighbouring U", "isotope": "79Br", "quadrupole_coupling_size_MHz": 58.6, "highest_NQR_line_MHz": 31.5}, "Br3": {"Vzz_1e21_V_per_m2": 7.5, "asymmetry": 0.23, "Vzz_axis": "towards a neighbouring U", "isotope": "79Br", "quadrupole_coupling_size_MHz": 56.0, "highest_NQR_line_MHz": 28.3}}}, "structure": {"cell": {"a": 13.325, "b": 7.971, "c": 11.728, "beta": 114.38}, "sites": [["Cs", "4e", 0, 0.5012, 0.25], ["U", "4a", 0, 0, 0], ["Br", "4e", 0, 0.0264, 0.25], ["Br", "8f", 0.1301, 0.2821, 0.0528], ["Br", "8f", 0.1779, 0.2057, 0.603]], "relaxed_in": "r²SCAN+U (U = 1 eV on uranium)", "starting_structure": "a calculated one from the Alexandria database"}, "ground_state": {"method": "r²SCAN+U", "program": "dft", "energy_above_hull_meV_per_atom": 39, "magnetic_order": "antiferromagnetic", "kind_of_order_is_decided_in_this_method": false}, "notes_on_the_results": {"notes": ["In 10²¹ V/m², Vzz comes out as +26.0 (asymmetry 0.46) at U. That isn't given as a value, since the f shell may be partly filled, and this calculation can't be relied on for which of its orbitals are filled.", "By Löwdin's projections, Br1's p orbital along the axis of Vzz holds 1.65 electrons, and the two across it 1.84 each on average; Br2's p orbital along the axis of Vzz holds 1.70 electrons, and the two across it 1.80 each on average; Br3's p orbital along the axis of Vzz holds 1.69 electrons, and the two across it 1.80 each on average. These counts move charge from anions to cations, so they compare only between sites with like neighbours, and to about 0.03 electron. In our tests an imbalance of under 0.2 electron followed the gradient poorly.", "The remaining notes are on the crystal's structure and ground state.", "The crystal's relaxation moved far from the starting structure.", "The magnetic order is undecided, since the lowest states are too close to rank with confidence.", "The gap depends on the order: in r²SCAN+U and on the same k-points, another state, with a net moment of 2.0 μB per formula unit, has a gap that is 0.10 eV narrower.", "The electrons with a U may settle in several states, and this is the lowest that a search found in this cell."]}, "run_times": {"this_property": ["r²SCAN+U single point with electric field gradients (14 atoms, 75 k-points, spin-polarised): 69 s on 16 vCPUs (Intel Xeon).", "r²SCAN+U single point (14 atoms, 75 k-points, spin-polarised): 67 s on 16 vCPUs (Intel Xeon).", "Together these used 36 vCPU-minutes."]}}